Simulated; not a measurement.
{"material": "amorphous Zr₁O₁.₄₅N₀.₃₆ on SiGe", "family": "amorphous insulators on silicon, germanium and other cubic channels", "design": {"channel": "SiGe", "host": "Zr", "guest": null, "share": 0.4, "nitrogen": 0.2}, "what": "one periodic stack of amorphous Zr₁O₁.₄₅N₀.₃₆ and SiGe(001), with two interfaces", "formula": "Zr42Ge44N18O73Si44", "method": "A stack is periodic, with two abrupt interfaces on SiGe(001), and has no native oxide, interlayer, hydrogen or fixed charge. The insulator has just enough extra anions to take the electrons of the faces' cut bonds. The channel is an unstrained, ordered cell of eight atoms, and not a random alloy. The insulator was melted and quenched between the faces by the learned potential PET-MAD, with every mass set to 25 u, under restraints that keep the channel whole, its back bonds free of anions, the anions apart and the film unpolarised. Then r²SCAN relaxed it for up to about eight steps at one k-point, with the channel's inner planes held, and lined up the two sides by the potentials at their atoms. The insulator's edges are medians over 6 cells of the glass alone, which PET-MAD quenched and r²SCAN relaxed. They are from PBE0 with 1/ε∞ of exact exchange, in one snapshot of PET-MAD's zero-point and 300 K vibrations. The channel's edges are HSE06's at r²SCAN's lattice, with the valence edge raised as spin–orbit coupling raises r²SCAN's. The code is our DFT code, but for the channel's lattice and spin–orbit shift and the glass's ε∞, which are VASP's.", "check_against_measurements": {"summary": "This method failed its check, against internal photoemission from one group on 12 channels and photoemission from seven groups on silicon. Between channels, a change in the insulator's conduction edge over the channel's valence edge was 0.68 eV off (root mean square), where 0.5 was allowed and predicting no change gives 0.70. A change of insulator was 0.69 eV off for electrons, against 0.64, and 0.87 for holes, against 0.92. Without silica, both were about twice as far off as predicting no change. Against internal photoemission, the conduction edges of insulators other than silica lay 0.5 eV too low on silicon, on average, and 0.5 eV too high on germanium. Barriers for holes were 0.7 eV too high on average, and Al₂O₃'s and HfO₂'s on silicon 0.9 to 2.3 eV too high. Nine of the alloy channels weren't compared, SiGe among them. The channel's gap, which the barrier for electrons subtracts, is unchecked, as are the density, the permittivity and the bonds.", "properties": {}}, "caveats": ["The potential feels no long-range field, and it sets where the ions near the interface end up, and so the interface's dipole. Melting eight pairs again in r²SCAN moved their mean barriers by up to 0.7 eV, and the standard errors leave that out.", "A stack has a gap if r²SCAN gives it over 0.3 eV at its one k-point. The others are averaged in, and the mean is unsound if they are the majority.", "By our own rule, a cell is partly crystallised if its cations' strongest Bragg peak is over half a perfect crystal's. Glassy ones have 0.15 to 0.4 of it, and some lie between.", "The hybrid's gaps of these glasses can miss those of real films by about 2 eV either way. Silica's is 9.9 eV against a measured 8.9 (Afanas'ev and Stesmans, 2000)."], "this_stack": {"electron_barrier_ev": 1.307, "hole_barrier_ev": 1.951, "r2scan_gap_at_one_k_point_ev": 0.251}, "mean_of_all_stacks": {"electron_barrier_ev": 1.095, "hole_barrier_ev": 2.163, "percent_with_a_gap": 70.0}, "partly_crystallised": false, "strongest_bragg_peak_of_the_cations": 0.396, "mean_atom_of_the_channel_faces": {"bonds_to_insulator_anions": 1.938, "bonds_to_insulator_cations": 0.062, "bonds_along_the_face": 0.0, "share_with_under_four_bonds": 0.125}, "largest_force_left_ev_angstrom": 0.096, "quench_ps": 13.8, "structure_from_learned_potential": {"lattice_angstrom": [[11.106, 0.0, 0.0], [0.0, 11.106, 0.0], [0.0, 0.0, 30.11]], "sites_fractional": [["Si", 0.9773, 0.9843, 0.4558], ["Ge", 0.2892, 0.2831, 0.4613], ["Si", 0.0486, 0.5373, 0.464], ["Ge", 0.2496, 0.7446, 0.4552], ["Si", 0.4594, 0.9558, 0.4608], ["Ge", 0.7842, 0.2786, 0.466], ["Si", 0.4941, 0.4818, 0.4663], ["Ge", 0.7547, 0.7854, 0.4614], ["Si", 0.1291, 0.3828, 0.4161], ["Ge", 0.381, 0.121, 0.4165], ["Si", 0.1168, 0.872, 0.4123], ["Ge", 0.3864, 0.6144, 0.4145], ["Si", 0.6227, 0.3661, 0.4186], ["Ge", 0.873, 0.1315, 0.4131], ["Si", 0.6118, 0.8775, 0.4122], ["Ge", 0.88, 0.6258, 0.4216], ["Si", 0.0067, 0.2528, 0.37], ["Ge", 0.2448, 0.0021, 0.3696], ["Si", 0.9971, 0.745, 0.369], ["Ge", 0.2504, 0.5017, 0.3681], ["Si", 0.505, 0.2464, 0.3698], ["Ge", 0.7438, 0.0032, 0.3684], ["Si", 0.501, 0.7448, 0.3681], ["Ge", 0.7466, 0.4995, 0.3731], ["Si", 0.1223, 0.125, 0.3227], ["Ge", 0.3778, 0.375, 0.3227], ["Si", 0.1223, 0.625, 0.3227], ["Ge", 0.3778, 0.875, 0.3227], ["Si", 0.6223, 0.125, 0.3227], ["Ge", 0.8778, 0.375, 0.3227], ["Si", 0.6223, 0.625, 0.3227], ["Ge", 0.8778, 0.875, 0.3227], ["Si", 0.0027, 0.0, 0.2766], ["Ge", 0.2472, 0.25, 0.2766], ["Si", 0.0027, 0.5, 0.2766], ["Ge", 0.2472, 0.75, 0.2766], ["Si", 0.5027, 0.0, 0.2766], ["Ge", 0.7472, 0.25, 0.2766], ["Si", 0.5027, 0.5, 0.2766], ["Ge", 0.7472, 0.75, 0.2766], ["Si", 0.1223, 0.375, 0.2305], ["Ge", 0.3778, 0.125, 0.2305], ["Si", 0.1223, 0.875, 0.2305], ["Ge", 0.3778, 0.625, 0.2305], ["Si", 0.6223, 0.375, 0.2305], ["Ge", 0.8778, 0.125, 0.2305], ["Si", 0.6223, 0.875, 0.2305], ["Ge", 0.8778, 0.625, 0.2305], ["Si", 0.0027, 0.25, 0.1844], ["Ge", 0.2472, 0.0, 0.1844], ["Si", 0.0027, 0.75, 0.1844], ["Ge", 0.2472, 0.5, 0.1844], ["Si", 0.5027, 0.25, 0.1844], ["Ge", 0.7472, 0.0, 0.1844], ["Si", 0.5027, 0.75, 0.1844], ["Ge", 0.7472, 0.5, 0.1844], ["Si", 0.1223, 0.125, 0.1383], ["Ge", 0.3778, 0.375, 0.1383], ["Si", 0.1223, 0.625, 0.1383], ["Ge", 0.3778, 0.875, 0.1383], ["Si", 0.6223, 0.125, 0.1383], ["Ge", 0.8778, 0.375, 0.1383], ["Si", 0.6223, 0.625, 0.1383], ["Ge", 0.8778, 0.875, 0.1383], ["Si", 0.0085, 0.0015, 0.0914], ["Ge", 0.2418, 0.2444, 0.0877], ["Si", 0.0026, 0.5, 0.088], ["Ge", 0.2516, 0.7422, 0.091], ["Si", 0.5078, 0.9985, 0.0909], ["Ge", 0.7524, 0.2489, 0.0893], ["Si", 0.5008, 0.5052, 0.0945], ["Ge", 0.751, 0.7478, 0.0913], ["Si", 0.1132, 0.3681, 0.0374], ["Ge", 0.3827, 0.1183, 0.043], ["Si", 0.1311, 0.8712, 0.046], ["Ge", 0.3879, 0.6228, 0.0435], ["Si", 0.6304, 0.3985, 0.0496], ["Ge", 0.9063, 0.1414, 0.0428], ["Si", 0.6352, 0.8783, 0.0443], ["Ge", 0.8752, 0.6251, 0.0416], ["Si", 0.0175, 0.2893, 0.9694], ["Ge", 0.3048, 0.936, 0.9965], ["Si", 0.9891, 0.7714, 0.9992], ["Ge", 0.2822, 0.4684, 0.9949], ["Si", 0.4973, 0.2793, 0.0097], ["Ge", 0.799, 0.9845, 0.9991], ["Si", 0.5223, 0.7449, 0.9979], ["Ge", 0.7256, 0.5285, 0.9896], ["O", 0.2978, 0.1766, 0.7904], ["N", 0.4036, 0.3613, 0.9758], ["O", 0.2348, 0.5317, 0.6718], ["O", 0.1315, 0.0705, 0.8628], ["N", 0.7476, 0.5475, 0.6466], ["O", 0.9369, 0.2716, 0.5742], ["O", 0.8084, 0.3172, 0.8565], ["Zr", 0.8944, 0.1289, 0.5444], ["Zr", 0.7571, 0.0761, 0.8065], ["N", 0.0801, 0.6759, 0.5995], ["Zr", 0.4143, 0.4072, 0.9078], ["O", 0.3279, 0.8985, 0.7765], ["Zr", 0.8176, 0.0048, 0.6567], ["O", 0.3477, 0.6455, 0.7642], ["O", 0.1884, 0.9874, 0.6574], ["N", 0.035, 0.0592, 0.4996], ["Zr", 0.5084, 0.5631, 0.7411], ["O", 0.9594, 0.5729, 0.6815], ["O", 0.7615, 0.0443, 0.9431], ["Zr", 0.6996, 0.7406, 0.7924], ["Zr", 0.0994, 0.5701, 0.7224], ["Zr", 0.1278, 0.8193, 0.6418], ["Zr", 0.4263, 0.8602, 0.5515], ["Zr", 0.8072, 0.4816, 0.7093], ["O", 0.1426, 0.2561, 0.6811], ["O", 0.4736, 0.3312, 0.8243], ["O", 0.1094, 0.3531, 0.8283], ["O", 0.7563, 0.4216, 0.7813], ["O", 0.9304, 0.163, 0.6599], ["O", 0.6048, 0.205, 0.9856], ["O", 0.677, 0.7848, 0.5124], ["O", 0.3126, 0.7674, 0.6503], ["N", 0.5721, 0.1278, 0.7651], ["O", 0.3944, 0.4034, 0.6269], ["Zr", 0.967, 0.7027, 0.8326], ["Zr", 0.6024, 0.1034, 0.5583], ["Zr", 0.155, 0.7896, 0.9117], ["Zr", 0.1347, 0.4744, 0.8815], ["Zr", 0.5959, 0.4408, 0.6353], ["O", 0.8946, 0.1935, 0.7825], ["O", 0.2632, 0.9138, 0.5727], ["O", 0.1565, 0.3752, 0.5846], ["O", 0.7671, 0.0569, 0.5898], ["N", 0.5053, 0.5854, 0.6651], ["N", 0.3545, 0.8571, 0.4839], ["Zr", 0.9944, 0.1781, 0.723], ["Zr", 0.6246, 0.1557, 0.9238], ["N", 0.6882, 0.9189, 0.7816], ["Zr", 0.2999, 0.3614, 0.6874], ["N", 0.4184, 0.8326, 0.9687], ["N", 0.565, 0.5806, 0.8068], ["O", 0.2571, 0.5045, 0.9351], ["O", 0.0884, 0.7084, 0.9649], ["Zr", 0.9301, 0.3783, 0.8033], ["Zr", 0.4696, 0.1473, 0.8203], ["Zr", 0.3574, 0.604, 0.6237], ["O", 0.475, 0.5756, 0.8901], ["O", 0.5288, 0.7838, 0.8489], ["N", 0.7021, 0.6215, 0.7311], ["O", 0.7141, 0.5186, 0.885], ["O", 0.301, 0.496, 0.8446], ["N", 0.4456, 0.3851, 0.7312], ["O", 0.6858, 0.3445, 0.6875], ["O", 0.8849, 0.7646, 0.7733], ["Zr", 0.4524, 0.903, 0.9016], ["O", 0.2565, 0.168, 0.5961], ["Zr", 0.6314, 0.6785, 0.8972], ["O", 0.7116, 0.8741, 0.6849], ["O", 0.5166, 0.0018, 0.5095], ["O", 0.8745, 0.2748, 0.9559], ["Zr", 0.8484, 0.4137, 0.9115], ["O", 0.5816, 0.3275, 0.9017], ["Zr", 0.6668, 0.6369, 0.5529], ["O", 0.4614, 0.0806, 0.9246], ["Zr", 0.6495, 0.7039, 0.6702], ["Zr", 0.2058, 0.0051, 0.8066], ["Zr", 0.6402, 0.4219, 0.8347], ["O", 0.5217, 0.7699, 0.7264], ["O", 0.0433, 0.0674, 0.5854], ["O", 0.6271, 0.1165, 0.8539], ["O", 0.8918, 0.0118, 0.7214], ["O", 0.9412, 0.8529, 0.6474], ["O", 0.0321, 0.4098, 0.9342], ["Zr", 0.3497, 0.044, 0.6411], ["Zr", 0.5905, 0.9567, 0.7256], ["O", 0.7262, 0.1655, 0.5114], ["Zr", 0.237, 0.1247, 0.9084], ["O", 0.0071, 0.5616, 0.7816], ["O", 0.8515, 0.0097, 0.8545], ["O", 0.3639, 0.0218, 0.853], ["O", 0.9502, 0.5077, 0.8624], ["Zr", 0.1233, 0.5489, 0.5534], ["O", 0.3155, 0.7882, 0.8771], ["N", 0.3926, 0.3862, 0.4912], ["O", 0.5036, 0.2387, 0.5721], ["O", 0.4059, 0.1975, 0.6734], ["O", 0.4898, 0.9872, 0.5963], ["O", 0.7236, 0.7528, 0.608], ["O", 0.8683, 0.8973, 0.4743], ["O", 0.4789, 0.7093, 0.5774], ["O", 0.2367, 0.9533, 0.9394], ["Zr", 0.3329, 0.8033, 0.7224], ["O", 0.6568, 0.0917, 0.6805], ["O", 0.2953, 0.284, 0.8827], ["O", 0.5829, 0.5682, 0.4931], ["N", 0.1499, 0.6399, 0.4867], ["O", 0.3054, 0.5338, 0.5624], ["O", 0.8438, 0.6012, 0.5589], ["O", 0.956, 0.3656, 0.7327], ["Zr", 0.2829, 0.3558, 0.8001], ["O", 0.0867, 0.8527, 0.8039], ["Zr", 0.3954, 0.6613, 0.8337], ["Zr", 0.8887, 0.663, 0.6179], ["Zr", 0.8255, 0.8939, 0.9025], ["O", 0.4194, 0.959, 0.6954], ["O", 0.1143, 0.1924, 0.9505], ["N", 0.7899, 0.7364, 0.8561], ["Zr", 0.0071, 0.8756, 0.7446], ["Zr", 0.3422, 0.3406, 0.5628], ["O", 0.9994, 0.8303, 0.8861], ["O", 0.256, 0.21, 0.5142], ["O", 0.2034, 0.4188, 0.7458], ["O", 0.0142, 0.463, 0.5084], ["O", 0.6353, 0.8643, 0.9142], ["N", 0.8939, 0.8666, 0.9717], ["O", 0.1043, 0.0466, 0.7516], ["Zr", 0.1801, 0.0569, 0.542], ["Zr", 0.5551, 0.2345, 0.7115], ["N", 0.1309, 0.7613, 0.7114], ["Zr", 0.0761, 0.2309, 0.6172], ["O", 0.1306, 0.6501, 0.8668], ["N", 0.619, 0.653, 0.9685], ["O", 0.5946, 0.4777, 0.5736]]}, "structure_after_r2scan": {"lattice_angstrom": [[11.106, 0.0, 0.0], [0.0, 11.106, 0.0], [0.0, 0.0, 30.11]], "sites_fractional": [["Si", 0.9698, 0.9927, 0.4596], ["Ge", 0.2861, 0.28, 0.4641], ["Si", 0.0475, 0.5385, 0.4645], ["Ge", 0.2475, 0.7465, 0.4559], ["Si", 0.4617, 0.9541, 0.4631], ["Ge", 0.7763, 0.283, 0.4717], ["Si", 0.4853, 0.4773, 0.4659], ["Ge", 0.7566, 0.7849, 0.4621], ["Si", 0.1275, 0.38, 0.4174], ["Ge", 0.38, 0.1199, 0.4183], ["Si", 0.1138, 0.8801, 0.4143], ["Ge", 0.3822, 0.6143, 0.4135], ["Si", 0.6223, 0.3635, 0.4187], ["Ge", 0.8638, 0.1367, 0.4142], ["Si", 0.613, 0.8775, 0.4134], ["Ge", 0.8796, 0.627, 0.4217], ["Si", 0.0038, 0.2515, 0.3708], ["Ge", 0.2451, 0.0023, 0.3702], ["Si", 0.9983, 0.748, 0.3703], ["Ge", 0.2471, 0.4982, 0.3683], ["Si", 0.5035, 0.2457, 0.3706], ["Ge", 0.744, 0.0027, 0.3691], ["Si", 0.5012, 0.7454, 0.3687], ["Ge", 0.7465, 0.499, 0.3733], ["Si", 0.1223, 0.125, 0.3227], ["Ge", 0.3778, 0.375, 0.3227], ["Si", 0.1223, 0.625, 0.3227], ["Ge", 0.3778, 0.875, 0.3227], ["Si", 0.6223, 0.125, 0.3227], ["Ge", 0.8778, 0.375, 0.3227], ["Si", 0.6223, 0.625, 0.3227], ["Ge", 0.8778, 0.875, 0.3227], ["Si", 0.0027, 0.0, 0.2766], ["Ge", 0.2472, 0.25, 0.2766], ["Si", 0.0027, 0.5, 0.2766], ["Ge", 0.2472, 0.75, 0.2766], ["Si", 0.5027, 0.0, 0.2766], ["Ge", 0.7472, 0.25, 0.2766], ["Si", 0.5027, 0.5, 0.2766], ["Ge", 0.7472, 0.75, 0.2766], ["Si", 0.1223, 0.375, 0.2305], ["Ge", 0.3778, 0.125, 0.2305], ["Si", 0.1223, 0.875, 0.2305], ["Ge", 0.3778, 0.625, 0.2305], ["Si", 0.6223, 0.375, 0.2305], ["Ge", 0.8778, 0.125, 0.2305], ["Si", 0.6223, 0.875, 0.2305], ["Ge", 0.8778, 0.625, 0.2305], ["Si", 0.0027, 0.25, 0.1844], ["Ge", 0.2472, 0.0, 0.1844], ["Si", 0.0027, 0.75, 0.1844], ["Ge", 0.2472, 0.5, 0.1844], ["Si", 0.5027, 0.25, 0.1844], ["Ge", 0.7472, 0.0, 0.1844], ["Si", 0.5027, 0.75, 0.1844], ["Ge", 0.7472, 0.5, 0.1844], ["Si", 0.1223, 0.125, 0.1383], ["Ge", 0.3778, 0.375, 0.1383], ["Si", 0.1223, 0.625, 0.1383], ["Ge", 0.3778, 0.875, 0.1383], ["Si", 0.6223, 0.125, 0.1383], ["Ge", 0.8778, 0.375, 0.1383], ["Si", 0.6223, 0.625, 0.1383], ["Ge", 0.8778, 0.875, 0.1383], ["Si", 0.0104, 0.0023, 0.0915], ["Ge", 0.2423, 0.2435, 0.0888], ["Si", 0.0016, 0.4999, 0.089], ["Ge", 0.2489, 0.7435, 0.0918], ["Si", 0.5051, 0.001, 0.0914], ["Ge", 0.745, 0.2567, 0.0912], ["Si", 0.4996, 0.5049, 0.0947], ["Ge", 0.751, 0.7491, 0.0923], ["Si", 0.1147, 0.3678, 0.04], ["Ge", 0.377, 0.1166, 0.043], ["Si", 0.125, 0.8685, 0.0462], ["Ge", 0.3833, 0.6224, 0.0443], ["Si", 0.6247, 0.3964, 0.049], ["Ge", 0.8738, 0.1222, 0.0478], ["Si", 0.6316, 0.878, 0.0466], ["Ge", 0.8706, 0.6224, 0.0434], ["Si", 0.0223, 0.2855, 0.9731], ["Ge", 0.2975, 0.9333, 0.9985], ["Si", 0.9822, 0.7673, 0.0012], ["Ge", 0.2823, 0.4656, 0.9961], ["Si", 0.4947, 0.2723, 0.0103], ["Ge", 0.7875, 0.9746, 0.9971], ["Si", 0.5193, 0.7452, 0.0011], ["Ge", 0.7209, 0.5257, 0.9915], ["O", 0.2846, 0.1721, 0.7944], ["N", 0.401, 0.3574, 0.9777], ["O", 0.2201, 0.5344, 0.6748], ["O", 0.1169, 0.0641, 0.8646], ["N", 0.7272, 0.5207, 0.649], ["O", 0.9109, 0.2871, 0.5823], ["O", 0.797, 0.3108, 0.8632], ["Zr", 0.876, 0.1461, 0.5485], ["Zr", 0.745, 0.0661, 0.8028], ["N", 0.0478, 0.6722, 0.5998], ["Zr", 0.4054, 0.3974, 0.9088], ["O", 0.3093, 0.8937, 0.7784], ["Zr", 0.796, 0.0158, 0.6631], ["O", 0.3377, 0.6417, 0.7683], ["O", 0.1734, 0.9752, 0.654], ["N", 0.015, 0.0738, 0.5039], ["Zr", 0.4928, 0.5567, 0.7431], ["O", 0.9396, 0.5589, 0.6823], ["O", 0.7604, 0.0437, 0.943], ["Zr", 0.6888, 0.7333, 0.7951], ["Zr", 0.0775, 0.5633, 0.7243], ["Zr", 0.1035, 0.8072, 0.6469], ["Zr", 0.4062, 0.8664, 0.5526], ["Zr", 0.7878, 0.4709, 0.7138], ["O", 0.1213, 0.2587, 0.6844], ["O", 0.4621, 0.3187, 0.8332], ["O", 0.1008, 0.3532, 0.8288], ["O", 0.745, 0.4233, 0.7877], ["O", 0.9081, 0.168, 0.666], ["O", 0.5984, 0.1914, 0.9867], ["O", 0.6816, 0.7779, 0.5135], ["O", 0.2911, 0.7602, 0.6513], ["N", 0.5572, 0.118, 0.7687], ["O", 0.3714, 0.399, 0.6316], ["Zr", 0.9632, 0.7067, 0.832], ["Zr", 0.5889, 0.1068, 0.564], ["Zr", 0.147, 0.7792, 0.914], ["Zr", 0.1293, 0.4654, 0.8828], ["Zr", 0.5766, 0.4208, 0.6339], ["O", 0.8846, 0.1981, 0.7892], ["O", 0.2375, 0.9125, 0.5651], ["O", 0.1434, 0.3792, 0.5851], ["O", 0.7502, 0.0642, 0.5946], ["N", 0.4955, 0.569, 0.6687], ["N", 0.3613, 0.8487, 0.4831], ["Zr", 0.9736, 0.1833, 0.7284], ["Zr", 0.6165, 0.1498, 0.9234], ["N", 0.6592, 0.9058, 0.7826], ["Zr", 0.2764, 0.3628, 0.6917], ["N", 0.4171, 0.8361, 0.9728], ["N", 0.5542, 0.5761, 0.8081], ["O", 0.2559, 0.5052, 0.9373], ["O", 0.0792, 0.7008, 0.9674], ["Zr", 0.9182, 0.3777, 0.8093], ["Zr", 0.4566, 0.1344, 0.8246], ["Zr", 0.3536, 0.6019, 0.6267], ["O", 0.479, 0.5585, 0.8903], ["O", 0.5208, 0.775, 0.8537], ["N", 0.6903, 0.619, 0.7325], ["O", 0.712, 0.5153, 0.8887], ["O", 0.2957, 0.4882, 0.8471], ["N", 0.4144, 0.379, 0.7413], ["O", 0.652, 0.3458, 0.6981], ["O", 0.8685, 0.7664, 0.7739], ["Zr", 0.4433, 0.8967, 0.9044], ["O", 0.2382, 0.1733, 0.6003], ["Zr", 0.6273, 0.6747, 0.9004], ["O", 0.6884, 0.8709, 0.682], ["O", 0.5093, 0.0, 0.5132], ["O", 0.877, 0.2738, 0.9663], ["Zr", 0.8436, 0.4065, 0.9163], ["O", 0.5783, 0.323, 0.9067], ["Zr", 0.6378, 0.634, 0.5512], ["O", 0.4491, 0.0812, 0.9229], ["Zr", 0.6407, 0.6909, 0.6716], ["Zr", 0.1857, 0.0008, 0.807], ["Zr", 0.6296, 0.4196, 0.8404], ["O", 0.5005, 0.7595, 0.7231], ["O", 0.0207, 0.0837, 0.5894], ["O", 0.6193, 0.1067, 0.8546], ["O", 0.8477, 0.0269, 0.7333], ["O", 0.9403, 0.8849, 0.6697], ["O", 0.0344, 0.398, 0.9366], ["Zr", 0.3298, 0.0474, 0.6454], ["Zr", 0.5688, 0.9451, 0.7255], ["O", 0.7052, 0.17, 0.5159], ["Zr", 0.2251, 0.1165, 0.9096], ["O", 0.991, 0.5633, 0.7854], ["O", 0.8389, 0.0007, 0.8513], ["O", 0.3449, 0.0102, 0.8555], ["O", 0.9439, 0.497, 0.868], ["Zr", 0.1171, 0.5543, 0.5541], ["O", 0.3124, 0.7727, 0.8834], ["N", 0.3865, 0.3859, 0.4935], ["O", 0.5066, 0.2514, 0.5837], ["O", 0.3771, 0.1974, 0.6802], ["O", 0.4611, 0.9969, 0.5979], ["O", 0.731, 0.7318, 0.6103], ["O", 0.8688, 0.8957, 0.4757], ["O", 0.4714, 0.7229, 0.5818], ["O", 0.2307, 0.9452, 0.9412], ["Zr", 0.3118, 0.7955, 0.7248], ["O", 0.6303, 0.0918, 0.6829], ["O", 0.2682, 0.2848, 0.8893], ["O", 0.5721, 0.565, 0.4929], ["N", 0.1489, 0.6411, 0.4868], ["O", 0.2959, 0.5376, 0.5656], ["O", 0.7989, 0.5562, 0.5568], ["O", 0.9398, 0.3682, 0.7376], ["Zr", 0.279, 0.3529, 0.7998], ["O", 0.0679, 0.8517, 0.8035], ["Zr", 0.3872, 0.6524, 0.8368], ["Zr", 0.8636, 0.6125, 0.613], ["Zr", 0.82, 0.891, 0.9015], ["O", 0.3957, 0.9549, 0.6984], ["O", 0.1098, 0.1771, 0.958], ["N", 0.7839, 0.7333, 0.8589], ["Zr", 0.9793, 0.8794, 0.7418], ["Zr", 0.3323, 0.3456, 0.5666], ["O", 0.9938, 0.8292, 0.888], ["O", 0.2544, 0.2084, 0.5176], ["O", 0.1807, 0.4175, 0.7484], ["O", 0.0094, 0.4689, 0.5096], ["O", 0.6273, 0.8624, 0.9178], ["N", 0.8855, 0.8595, 0.9729], ["O", 0.0823, 0.0443, 0.7514], ["Zr", 0.1604, 0.0669, 0.5462], ["Zr", 0.5272, 0.2289, 0.7178], ["N", 0.1148, 0.7533, 0.715], ["Zr", 0.0568, 0.2427, 0.6208], ["O", 0.1216, 0.6448, 0.8677], ["N", 0.6139, 0.6515, 0.9714], ["O", 0.5372, 0.4935, 0.5778]]}, "definitions": "The barrier for holes is the channel's valence edge less the insulator's, and that for electrons is the insulator's conduction edge less the channel's. By our own rule, the glass's valence edge passes over one filled level for every 20 anions, which in oxides usually puts it 0.2 to 0.7 eV under the highest, and with nitrogen can put it further. Its conduction edge passes over up to as many empty levels that are spread over fewer than ten atoms.", "run_times": ["r²SCAN and HSE06 on the channel's crystal in our DFT code (8 atoms): 40 s on 16 vCPUs (AMD EPYC).", "melt, quench and vibrations of the glass with PET-MAD, 6 runs (101 atoms): 2,112 to 2,162 s each on 4 vCPUs (AMD EPYC).", "r²SCAN relaxation of the glass in our DFT code, 6 runs (101 atoms): 88 to 740 s each on 16 vCPUs (AMD EPYC).", "levels of the glass in our DFT code, once with HSE06 and twice with dielectric-dependent PBE0, 6 runs (101 atoms): 194 to 850 s each on 16 vCPUs (AMD EPYC, Intel Xeon).", "melt and quench of the insulator on the channel with PET-MAD, 10 runs (221 atoms): 585 to 2,025 s each on 16 vCPUs (AMD EPYC, Intel Xeon).", "r²SCAN relaxation of the stack in our DFT code, 10 runs (221 atoms): 168 to 364 s each on 16 vCPUs (AMD EPYC)."]}